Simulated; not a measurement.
{"formula": "CuV2O6", "space_group": "C2/m", "property": "core-level binding energy in X-ray photoemission", "of": {"line": "O 1s"}, "method": {"name": "HSE06 without the valence electrons' spin–orbit coupling, with a core electron taken out of one atom in a supercell of 54 atoms, and the valence electrons relaxed (ΔSCF)", "program": "dft", "known_error": "In our tests without moments, this calculation in HSE06 missed 25 measured lines of B to Ti by 0.45 eV on average, mostly on the low side."}, "notes": ["The spins were started in the crystal's antiferromagnetic order.", "Counted from the valence band's top, an energy tells as much of that top as of the atom's charge, and a spectrum that is counted from the Fermi level would lie higher.", "The sites of O are numbered as the structure lists them, and a value without a site is the mean over its atoms.", "The energies are the calculation's own, with no measured line to set their scale. In the supercell, the DFT code's search for a lower state of the electrons was off. Satellites, vibrations and surfaces are left out.", "The remaining notes are on the crystal's structure and ground state.", "r²SCAN can choose the wrong magnetic order, or give one to a crystal that really has none."], "caution": "The crystal's structure or ground state is in some doubt; see the notes after the results.", "structure": {"cell": {"a": 9.199, "b": 3.502, "c": 6.507, "beta": 109.02}, "sites": [["Cu", "2a", 0, 0, 0], ["V", "4i", 0.1986, 0, 0.6646], ["O", "4i", 0.0372, 0, 0.7337], ["O", "4i", 0.3033, 0, 0.4278], ["O", "4i", 0.3464, 0, 0.892]], "relaxed_in": "r²SCAN", "starting_structure": "a calculated one from the Open Quantum Materials Database"}, "values": {"binding_energy_from_the_valence_band_top_eV": 526.56, "binding_energy_from_the_valence_band_top_by_site_eV": {"O1": 526.39, "O2": 526.57, "O3": 526.72}, "counted_from": "the valence band's top"}, "ground_state": {"method": "r²SCAN", "program": "dft", "energy_above_hull_meV_per_atom": 8, "magnetic_order": "antiferromagnetic"}, "notes_on_the_results": {"notes": ["The same calculation in plain r²SCAN gives a mean of 528.34 eV. Part of that difference is the core's own, and alike in all of the element's crystals.", "The hole leaves the supercell charged. The DFT code adds 0.40 eV for its periodic images, with the electrons' permittivity of 5.6 to 6.7 that it gives in PBEsol+U.", "The remaining notes are on the crystal's structure and ground state.", "The crystal lies 8 meV per atom above another structure of this formula, one from the Materials Project in space group P-1.", "Without a U, the gap in r²SCAN of a compound with moments on an open d shell can be several times too narrow."]}, "run_times": {"this_property": ["HSE06 single point (18 atoms, 36 k-points, spin-polarised): 14 s on 16 vCPUs (AMD EPYC).", "PBEsol+U DFPT permittivity and Born charges with their ground state (18 atoms, 108 k-points, further k-points of its own for the field's response, spin-polarised): 60 s on 16 vCPUs (Intel Xeon).", "pydefect, image-charge correction: 2 s on 4 vCPUs (Intel Xeon).", "HSE06 ΔSCF core-level binding energy from a ground state and a core-hole run, 3 runs (54 atoms, 12 k-points, spin-polarised): 26 to 41 min each on 16 vCPUs, summing to 99 min.", "r²SCAN single point (18 atoms, 36 k-points, spin-polarised): 13 s on 4 vCPUs (Intel Xeon).", "r²SCAN ΔSCF core-level binding energy from a ground state and a core-hole run, 3 runs (54 atoms, 12 k-points, spin-polarised): 68 s to 3.9 min each on 16 vCPUs, summing to 6.4 min.", "Together these used 29 vCPU-hours."]}}